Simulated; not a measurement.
{"step": "Ni(tmeda)Cl* → NiCl* + tmeda*", "abbreviations": {"tmeda": "tetramethylethylenediamine, C6H16N2"}, "face": "NiAl(100)", "about": "Part of a network of reactions for the thermal atomic layer deposition of NiAl on itself. The slab was cut from the crystal at rev-vdW-DF2's lattice (a = 2.881 Å), and is 8.6 Å thick, with its lowest 57% of atoms held and Al outermost. In rev-vdW-DF2 its surface energy is 26% above that of the lowest face that was tried, (110), at chemical potentials midway between those of the film's equilibria with its two neighbouring solids. In rev-vdW-DF2's tests of this slab with Cl, CO and an adatom, a finer k-mesh than the energies' moved an energy of adsorption by up to 0.02 eV (1.4%), a wider cell (where the site was the same) by 0.007 eV (0.4%), and more held layers by 0.03 eV (1.9%), where the percentages are of those energies' mean size.", "method": "Plane-wave PAW DFT in our DFT code. rev-vdW-DF2 made the structures and vibrations, from starts that learned potentials proposed, and r²SCAN+rVV10, optB88-vdW and RPBE are single points on those structures. optB88-vdW is close kin to rev-vdW-DF2, so their agreement shows little, and RPBE has no dispersion, so it binds large fragments too weakly. A star marks what is adsorbed. Each fragment is alone in its cell on a clean face, where a film that grows is crowded and rough. Energies are electronic, with no zero-point energy unless they say so. The slab is Al72Ni54, with its lowest 72 atoms held, in a cell of 1.49 nm² by 27.5 Å, with a dipole correction. Its k-mesh is 2×2 shifted for structures and 3×3 shifted for energies, which are extrapolated from a Gaussian smearing of 0.2 eV. Each energy had a search for lower electronic states. rev-vdW-DF2's also tested for a magnet, and the other methods have spin only where it found one. Wavenumbers are with the slab held still, so by the reduced mass the stretch of a bond to one of its atoms is too low, by up to about half where that atom is much the lighter. Reactants and products are each at their lowest found, and apart, from runs that aren't among those timed here. Atoms count as bonded within 1.22 times the sum of their covalent radii plus 0.1 Å, and hollows of different stacking aren't told apart.", "search": "The learned potential PET-MAD began 32 scans, and refined the lowest, which it also tried at 24 other places. Another learned potential climbed from 32 copies of the lowest tops. DFT tried 2 of the lowest paths, and a lower one may exist. Moves between sites and conformers are taken to be faster than the step. One calculator jumped between all these structures, which is the likely cause of any warning on its trajectory's energy.", "known_errors": ["Against 15 barriers of small molecules on Ru, Rh, Ir and NiAl, derived from measurements (three are those of functionals that match molecular beams, one of them RPBE), the mean absolute error was 0.41 eV (46% of the mean size) in rev-vdW-DF2, 0.50 (55%) in r²SCAN+rVV10, 0.35 (39%) in optB88-vdW and 0.16 (18%) in RPBE. On average rev-vdW-DF2 put the 7 from the gas 0.56 eV (77%) too low, the 5 splittings on the surface 0.29 eV (31%) too low and the 3 recombinations 0.28 eV (22%) too high. In rev-vdW-DF2, 29 differences between them of over 0.2 eV (0.87 on average) were 58% off, and 86% had the right sign. So rev-vdW-DF2 missed our pass mark (0.2 eV and 25%, with differences under 50% off and 85% right in sign). RPBE met it. Trends between faces are barely tested. No measured case had a halogen, a precursor or a large ligand, or was on Mo or a silicide.", "In all 26 whole reactions that were checked against tabulated enthalpies (of metal halides, carbonyls and RuO₄), all four methods put the way from the gaseous precursor to the film too far uphill, by a mean 1.6 to 1.9 eV a molecule (47% to 57% of the mean size). Their spread doesn't show this error, and how it's shared among the steps is unknown.", "A random 162 steps were searched again on PET-MAD alone, about three times as hard and from another seed. In rev-vdW-DF2 its top was over 0.1 eV lower (about 14% of a typical barrier) in 24, and that much higher in 11. Only 10 of the lower ones were converged saddles that lead to the products, and those were at most 0.5 eV lower.", "As a test of the program alone, VASP made r²SCAN+rVV10 single points on the same structures for 1099 steps of smaller fragments without spin. Its barriers differed from our DFT code's by a mean 0.004 eV (0.6% of their mean size), and by at most 0.03."], "outcome": "In DFT a rough band between a minimum of the reactants and one of the products showed no saddle above both, so the top is the highest minimum on it.", "top_above_the_reactants_eV": {"rev-vdW-DF2": 0.51, "r²SCAN+rVV10": 0.63, "optB88-vdW": 0.5, "RPBE": 0.46, "range": "0.17 eV, 32% of their mean size (0.13 eV without RPBE)"}, "reaction_energy_eV": {"rev-vdW-DF2": 0.17, "r²SCAN+rVV10": 0.29, "optB88-vdW": 0.18, "RPBE": 0.18, "range": "0.12 eV, 59% of their mean size (0.12 eV without RPBE)", "signs": "agree"}, "rates": {"about": "By transition-state theory, at kT/h over the highest in free energy of the top and the two sides, with no tunnelling, diffusion or count of equivalent paths. Where two fragments meet, a constant is per site, and is to be multiplied by both coverages. The adsorbate's atoms vibrate harmonically on a rigid slab, with imaginary modes and those under 50 cm⁻¹ raised to that, which understates the entropy of what is loosely bound.", "°C": [200, 300, 400], "forward": {"rev-vdW-DF2_zero_point_change_to_the_top_eV": -0.06, "rev-vdW-DF2_prefactor_over_the_top_at_300_°C_per_s": "6.7e+13", "log10_rate_constant_per_s": {"rev-vdW-DF2": [8.8, 9.8, 10.5], "r²SCAN+rVV10": [7.6, 8.8, 9.6], "optB88-vdW": [8.9, 9.9, 10.6], "RPBE": [9.4, 10.3, 10.9], "range": [1.8, 1.5, 1.3], "range_without_RPBE": [1.3, 1.1, 1.0]}}, "backward": {"rev-vdW-DF2_zero_point_change_to_the_top_eV": -0.03, "rev-vdW-DF2_prefactor_over_the_top_at_300_°C_per_s": "7.3e+13", "log10_rate_constant_per_s": {"rev-vdW-DF2": [10.4, 11.1, 11.6], "r²SCAN+rVV10": [10.4, 11.1, 11.6], "optB88-vdW": [10.6, 11.2, 11.7], "RPBE": [11.0, 11.6, 12.0], "range": [0.6, 0.5, 0.4], "range_without_RPBE": [0.2, 0.1, 0.1]}}}, "in_rev-vdW-DF2": {"apart": {"Ni(tmeda)Cl*": "Ni to 4 Al and 1 Ni; N to 1 Al; Cl to 1 Al", "NiCl*": "Ni to 4 Al and 1 Ni; Cl to 1 Al", "tmeda*": "N to 1 Al (×2)"}, "along_the_path": {"before": {"eV_against_the_top_on_the_structures_mesh": -0.44, "parting_Ni1–N6_Å": 2.12, "bonded": "Ni to 4 Al and 1 Ni; N to 1 Al; Cl to 1 Al"}, "top": {"eV_against_the_top_on_the_structures_mesh": 0.0, "parting_Ni1–N6_Å": 3.37, "bonded": "Ni to 4 Al and 1 Ni; N to 1 Al; Cl to 1 Al"}, "after": {"eV_against_the_top_on_the_structures_mesh": 0.0, "parting_Ni1–N6_Å": 3.37, "bonded": "Ni to 4 Al and 1 Ni; N to 1 Al; Cl to 1 Al"}}, "at_the_top": {"bonds_to_the_slab_Å": {"Ni1–Al(s)": [2.35, 2.36, 2.37, 2.38], "Ni1–Ni(s)": [2.69], "N17–Al(s)": [2.23], "Cl26–Al(s)": [2.36]}, "own_bonds_Å": {"C2–N6": 1.46, "N6–C7": 1.47, "N6–C11": 1.47, "C11–C14": 1.53, "C14–N17": 1.5, "N17–C18": 1.49, "N17–C22": 1.49, "Ni1–Cl26": 2.27}, "bader_charge_e": -2.38, "bader_charges_e": {"Ni1": -1.41, "C2": 0.3, "N6": -0.98, "C7": 0.3, "C11": 0.31, "C14": 0.26, "N17": -1.09, "C18": 0.26, "C22": 0.27, "Cl26": -0.74}, "work_function_eV": {"clean": 4.24, "with_it": 3.31}, "d_band_centre_of_the_bonded_atoms_when_clean_eV": -1.97, "largest_move_of_a_slab_atom_Å": 0.2, "wavenumbers_cm-1": "53 60 67 77 85 116 140 149 154 163 168 179 184 214 240 265 281 289 294 306 339 341 383 443 457 481 512 773 804 851 951 992 1001 1019 1038 1056 1074 1084 1124 1129 1159 1172 1211 1239 1258 1299 1329 1372 1381 1389 1404 1406 1415 1416 1419 1427 1430 1435 1441 1444 1446 1453 2781 2825 2840 2845 2853 2901 2905 2926 2946 2963 2972 2980 2992 3009 3014 3019", "structure_Å": "Ni1 0.00 0.00 1.25; C2 -0.40 4.12 3.17; H3 -1.46 3.94 2.94; H4 -0.31 4.42 4.24; H5 -0.04 4.95 2.54; N6 0.38 2.91 2.90; C7 -0.09 1.83 3.76; H8 0.05 2.07 4.84; H9 -1.17 1.67 3.58; H10 0.42 0.88 3.54; C11 1.81 3.21 3.09; H12 1.96 3.73 4.06; H13 2.09 3.95 2.30; C14 2.70 1.97 3.01; H15 2.21 1.19 2.39; H16 2.84 1.56 4.02; N17 4.06 2.19 2.41; C18 4.89 1.03 2.85; H19 4.95 1.01 3.95; H20 4.43 0.10 2.50; H21 5.90 1.13 2.43; C22 4.68 3.41 2.99; H23 5.73 3.46 2.66; H24 4.17 4.32 2.63; H25 4.65 3.37 4.09; Cl26 0.05 -1.96 2.39; Ni(s) 0.00 0.08 -1.44; Al(s) 0.03 2.11 0.18; Al(s) 2.03 0.08 0.01; Al(s) -2.04 0.13 0.07; Al(s) 0.02 -2.01 0.03; Al(s) 4.05 2.20 0.18"}}, "notes": ["Whatever has over nine atoms other than H is in a wider cell than the rest. Each energy is taken against its own cell's clean slab."], "run_times": ["a search for a fragment's poses with the learned potential PET-MAD (152 atoms): 1,132 s on 16 vCPUs (AMD EPYC).", "a search for a step's saddles with the learned potential PET-MAD (152 atoms): 3,040 s on 16 vCPUs (AMD EPYC).", "rev-vdW-DF2 search for a saddle and its ends in our DFT code, with the learned potential PET-MAD choosing the steps (152 atoms): 7,156 s on 16 vCPUs (Intel Xeon).", "rev-vdW-DF2 relaxation of a slab in our DFT code (126 atoms): 69 s on 16 vCPUs (Intel Xeon).", "rev-vdW-DF2 single point on a slab in our DFT code, with a search for lower electronic states, 3 runs (126 to 152 atoms): 41 to 983 s each on 16 vCPUs (AMD EPYC).", "r²SCAN+rVV10 single point on a slab in our DFT code, with a search for lower electronic states, 2 runs (126 to 152 atoms): 302 to 311 s each on 16 vCPUs (AMD EPYC, Intel Xeon).", "optB88-vdW single point on a slab in our DFT code, with a search for lower electronic states, 2 runs (126 to 152 atoms): 115 to 259 s each on 16 vCPUs (AMD EPYC, Intel Xeon).", "RPBE single point on a slab in our DFT code, with a search for lower electronic states, 2 runs (126 to 152 atoms): 86 to 196 s each on 16 vCPUs (Intel Xeon).", "searches for saddles and their ends with a learned potential, and not DFT (152 atoms): 33 s on one shared H100.", "rev-vdW-DF2 force constants of an adsorbate by finite differences in our DFT code, 5 runs (152 atoms): 816 to 2,123 s each on 16 vCPUs (AMD EPYC, Intel Xeon)."]}